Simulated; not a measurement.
{"formula": "La2Pt3InGa4", "space_group": "P-4m2", "property": "plasma frequency and Fermi velocity", "method": {"name": "r²SCAN", "program": "The DFT code and BoltzTraP2 26.3.1", "known_error": "In our tests on 28 metals, its plasma frequencies missed the measured ones by 13% in the median and were mostly too high, most of all in the magnets Fe and FeSn, at 1.7 and 2.6 times the measured."}, "notes": ["BoltzTraP2 interpolated the bands from 1650 irreducible k-points. The sums over the Fermi surface are at 300 K, without spin–orbit coupling. The plasma frequency is Drude's, unscreened. All electrons are taken to have one mean free path λ, which isn't calculated. Correlations that make electrons heavier are left out."], "structure": {"cell": {"a": 4.358, "c": 10.697}, "sites": [["La", "2g", 0, 0.5, 0.2614], ["Pt", "1a", 0, 0, 0], ["Pt", "2g", 0, 0.5, 0.6229], ["In", "1b", 0.5, 0.5, 0], ["Ga", "1c", 0.5, 0.5, 0.5], ["Ga", "1d", 0, 0, 0.5], ["Ga", "2g", 0, 0.5, 0.8541]], "relaxed_in": "r²SCAN", "starting_structure": "a calculated one from the Alexandria database"}, "values": {"plasma_frequency_eV": 4.23, "rms_fermi_velocity_1e5_m_per_s": 5.4, "resistivity_times_mean_free_path_1e-16_ohm_m2": 15.6, "lowest_plasma_frequency_eV": 2.57, "highest_plasma_frequency_eV": 4.85, "resistivity_times_mean_free_path_along_best_axis_1e-16_ohm_m2": 11.9, "resistivity_times_mean_free_path_along_worst_axis_1e-16_ohm_m2": 39.6}, "ground_state": {"method": "r²SCAN", "program": "dft", "energy_above_hull_meV_per_atom": 26, "magnetic_order": "none"}, "notes_on_the_results": {"notes": ["The plasma frequency is 4.85 eV in the ab plane and 2.57 along c, with a root mean square of 4.23. On their own k-mesh, these sums have 0.48 states per eV and atom at the Fermi level.", "The resistivity times λ is 11.9 × 10⁻¹⁶ Ω m² in the ab plane and 39.6 along c, with a harmonic mean of 15.6."]}, "run_times": {"this_property": ["r²SCAN single point with band energies (10 atoms, 256 k-points, bands at 50 k-points): 22 s on 4 vCPUs (AMD EPYC).", "r²SCAN single point with band energies, 9 runs (10 atoms, 256 k-points): from 16 s (bands at 105 k-points) to 49 s (bands at 825 k-points) on 16 vCPUs (AMD EPYC), summing to 4.7 min.", "BoltzTraP2, band interpolation and Boltzmann transport, 5 runs (10 atoms, 7 bands): from 4 s (50 irreducible k-points) to 25 s (1,650 irreducible k-points) on 4 vCPUs (AMD EPYC), summing to 46 s.", "Together these used 79 vCPU-minutes."]}}